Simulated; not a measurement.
{"title": "First ligand exchange, on amorphous Al₂O₃ with 7.2 OH per nm²: ZnEt₂ binds at O–H and loses Et as C₂H₆", "sort": "first ligand exchange", "process": "Steps of this sort occur in a precursor's half-cycle of atomic layer deposition. These molecules and this surface are one of many combinations that were calculated for comparison, and need not be a working process.", "equation": "O–H* + ZnEt₂ → O–ZnEt* + C₂H₆", "notation": "A star marks what is bound to the surface. Et is ethyl.", "surface": "amorphous Al₂O₃ with 7.2 OH per nm²", "molecules": ["ZnEt₂, diethylzinc (DEZ)", "C₂H₆, ethane"], "series": [{"series": "on several surfaces: ZnEt₂ binds at X–H and loses Et as C₂H₆", "what_changes": "the surface", "here": "amorphous Al₂O₃ with 7.2 OH per nm²"}], "method": {"slab": "The slab was cut from a glass that the learned potential PET-MAD-S 1.6 quenched from the melt, and that r²SCAN+rVV10 relaxed to zero stress. Its lower part is held, and carries three split water molecules. That potential placed the water, and annealed the slab, and r²SCAN+rVV10 then chose among several forms. This is one patch of 1.1 nm² of one glass, whose sites differ from each other and from other patches'. For this record DFT relaxed all but the 52 held atoms of the slab's 111 (Al₃₆H₁₄O₆₁), in a periodic cell of 10.36 by 10.70 Å at 90° (1.11 nm²) that is 27.5 Å high.", "dft": "Plane-wave PAW DFT in our DFT code, with a cutoff of 540 eV (around which the plane waves fade out), the Γ point alone, Gaussian smearing of 0.01 eV and a dipole correction. Each gas is one molecule in a box, at the same cutoff. Structures were converged on r²SCAN+rVV10's own forces, to 0.03 eV/Å unless a doubt says otherwise, by our optimiser, in which a learned potential only chooses the next point. Each energy is then a single point with a search for lower electronic states, magnetic ones included. The values in HSE06-D3(BJ), rev-vdW-DF2, RPBE and ωB97M-V are such single points on r²SCAN+rVV10's structures, and not those methods' own minima or saddles. RPBE has no dispersion term, so can put a state that dispersion binds, as it does a large adsorbed molecule, far too high.", "search": "Paths were searched with the potential PET-MAD (PET-MAD-S 1.6, learned from r²SCAN without spin), with D3(BJ) added. From 32 choices of reacting atoms it relaxed 263 poses with the bonds half made, tried to climb from 33 of them to saddles, and drove the bonds from 20 other starts, and found 51 paths, repeats included. The choices were of these sorts: at an OH bonded to one Al, with that group's own hydrogen; at an OH bonded to two Al, with that group's own hydrogen; at an OH bonded to two Al, with the proton of a neighbour, an OH bonded to one Al; at an OH bonded to two Al, with the proton of a neighbour, an OH bonded to two Al; at an OH bonded to one Al, with the proton of a neighbour, an OH bonded to two Al; at an OH bonded to two Al, with that group's own hydrogen, from a start that also touches an O atom bonded to three Al; at an OH bonded to two Al, with that group's own hydrogen, from a start that also touches an OH bonded to one Al; at an OH bonded to one Al, with that group's own hydrogen, from a start that also touches an OH bonded to two Al. A second learned potential made 192 further searches for saddles and relaxed 200 poses of the adsorbed gas. 8 of the lowest paths were then tried in DFT. The record gives one that runs downhill from the gas if there is one, and otherwise the lowest, preferring those without side reactions. Each saddle has a negative curvature in DFT, and was followed down on both sides. A lower path, or another reaction altogether, may exist. Any barrier between the gas and the path's start wasn't searched for in DFT.", "zero_point_terms": "They are harmonic, from the vibrations of 17 atoms at and around the reacting bonds, with all the others held. Each is for r²SCAN+rVV10's own states, and needn't suit a method whose value is between others. None is given for a value whose free molecule isn't wholly among those atoms.", "warnings": "The optimiser's points go through the program's interface for dynamics, which can warn of a trajectory's energy whenever the search jumps to an unrelated structure. A real change of electronic state at a given structure shows against its single point, and is then listed as a doubt."}, "known_errors": ["This sort of step missed our check against measurements. Against 4 measured apparent activation energies, of silanes with silica's OH and of water with Al–CH₃, with zero-point terms added, r²SCAN+rVV10 was off by 0.27 eV on average (31% of their mean size), and too low in 2. On the same structures the error was 0.26 eV (30%) in HSE06-D3(BJ), 0.28 eV (33%) in rev-vdW-DF2, 0.48 eV (56%) in RPBE. Of 5 differences over 0.3 eV between those cases, r²SCAN+rVV10 had the right sign in 3, and was off by 0.45 eV (55%) on average. One reference was measured in supercritical CO₂, and one is our slope through two measured rates. No barrier of a metal precursor, or on a nitride, was checked. As a rough test of energies, one molecule's ligand exchanges in r²SCAN+rVV10 released this share of a whole cycle's measured heat, which includes the film's condensation: 72% for Al₂O₃.", "In 97 random steps of this kind, searched with one potential, a second search with twice the tries found a path more than 0.1 eV lower, or one with no barrier, in 16, where barriers averaged 0.9 eV. Three slower ones hadn't ended, and neither search can find a mechanism that wasn't among its routes.", "On our structures, mostly of non-metals, VASP's single points repeated 133 of r²SCAN+rVV10's barriers to 0.008 eV on average (1% of their mean size), and 159 reaction energies to 0.012 eV (1%). A finer k-mesh moved such values by under 0.01 eV on average (under 1%), and by 0.17 eV at most.", "Energies are electronic ones, extrapolated to no smearing, with no zero-point, thermal or entropy terms and no spin–orbit coupling. They hold for this slab and coverage, and the slab's size wasn't varied for this case."], "reacting_bonds": {"site_and_mechanism": "at an OH bonded to two Al, with that group's own hydrogen, from a start that also touches an OH bonded to one Al", "bonds_to_form": ["H111–C114", "Zn112–O85"], "bonds_to_break": ["O85–H111", "Zn112–C114"], "pairs_that_the_search_drew_together": ["Zn112–O109"]}, "outcome": "One saddle was found on the path.", "values": [{"quantity": "barrier", "definition": "The energy of the saddle less that of the adsorbed complex. The path itself starts 0.13 eV above the latter, and no barrier between those two was calculated.", "eV": {"r²SCAN+rVV10": 0.39, "HSE06-D3(BJ)": 0.48, "rev-vdW-DF2": 0.36, "RPBE": 0.27, "ωB97M-V": 0.55}, "agreement": "The slab's 4 methods with dispersion span 0.19 eV, or 49% of r²SCAN+rVV10's value.", "zero_point_term_to_add_eV": {"r²SCAN+rVV10": -0.11}}, {"quantity": "saddle's energy from the gas", "definition": "The energy of the saddle less that of the reactants apart. It's negative where the saddle lies below the gas's level.", "eV": {"r²SCAN+rVV10": -0.72, "HSE06-D3(BJ)": -0.67, "rev-vdW-DF2": -0.47, "RPBE": 0.72, "ωB97M-V": -0.58}, "agreement": "The slab's 4 methods with dispersion agree on the sign, and span 0.25 eV, or 35% of r²SCAN+rVV10's value. RPBE, without dispersion, has the opposite sign to r²SCAN+rVV10."}, {"quantity": "reverse barrier", "definition": "The energy of the saddle less that of the path's end.", "eV": {"r²SCAN+rVV10": 1.66, "HSE06-D3(BJ)": 1.69, "rev-vdW-DF2": 1.57, "RPBE": 1.66, "ωB97M-V": 1.79}, "agreement": "The slab's 4 methods with dispersion span 0.22 eV, or 13% of r²SCAN+rVV10's value.", "zero_point_term_to_add_eV": {"r²SCAN+rVV10": -0.15}}, {"quantity": "largest rise", "definition": "Each method's own largest rise from one state to a later one, between the reactants and the products, among the states that it calculated. In r²SCAN+rVV10 it's from the adsorbed complex to the saddle.", "eV": {"r²SCAN+rVV10": 0.39, "HSE06-D3(BJ)": 0.48, "rev-vdW-DF2": 0.36, "RPBE": 0.72, "ωB97M-V": 0.55}, "agreement": "The slab's 4 methods with dispersion span 0.19 eV, or 49% of r²SCAN+rVV10's value.", "zero_point_term_to_add_eV": {"r²SCAN+rVV10": -0.11}}, {"quantity": "adsorption energy", "definition": "The energy of the adsorbed complex less that of the reactants apart. It's negative where the gas binds, before it reacts. Only places near the reacting sites were searched.", "eV": {"r²SCAN+rVV10": -1.11, "HSE06-D3(BJ)": -1.14, "rev-vdW-DF2": -0.83, "RPBE": 0.46, "ωB97M-V": -1.13}, "agreement": "The slab's 4 methods with dispersion agree on the sign, and span 0.31 eV, or 28% of r²SCAN+rVV10's value. RPBE, without dispersion, has the opposite sign to r²SCAN+rVV10."}, {"quantity": "reaction energy", "definition": "The energy of the products apart less that of the reactants apart. It's negative where the step releases energy. The surface after was relaxed from this path's end, and may not be in its lowest form.", "eV": {"r²SCAN+rVV10": -2.03, "HSE06-D3(BJ)": -1.99, "rev-vdW-DF2": -1.78, "RPBE": -1.34, "ωB97M-V": -2.0}, "agreement": "The slab's 4 methods with dispersion agree on the sign, and span 0.25 eV, or 12% of r²SCAN+rVV10's value. RPBE, without dispersion, has the same sign as r²SCAN+rVV10."}, {"quantity": "reaction energy to the lowest product found", "definition": "The same equation's energy, to the lowest product of a separate search over sites and conformers, which a learned potential proposed and DFT relaxed. No path to that product was calculated. This case's series take this value. Its route or site, before it relaxed: at an OH bonded to two Al, with that group's own hydrogen, from a start that also touches an OH bonded to one Al. In it O85 is bonded to Al83, Al73 and Zn112; O109 is bonded to H110, Al73 and Zn112; Zn112 is bonded to C114, O109 and O85.", "eV": {"r²SCAN+rVV10": -2.13, "HSE06-D3(BJ)": -2.12, "rev-vdW-DF2": -1.9, "RPBE": -1.39, "ωB97M-V": -2.12}, "agreement": "The slab's 4 methods with dispersion agree on the sign, and span 0.23 eV, or 11% of r²SCAN+rVV10's value. RPBE, without dispersion, has the same sign as r²SCAN+rVV10."}, {"quantity": "reaction energy before anything leaves", "definition": "The energy of the path's end less that of the reactants apart.", "eV": {"r²SCAN+rVV10": -2.38, "HSE06-D3(BJ)": -2.35, "rev-vdW-DF2": -2.04, "RPBE": -0.94, "ωB97M-V": -2.38}, "agreement": "The slab's 4 methods with dispersion agree on the sign, and span 0.34 eV, or 14% of r²SCAN+rVV10's value. RPBE, without dispersion, has the same sign as r²SCAN+rVV10."}, {"quantity": "desorption energy of what leaves", "definition": "The energy of the products apart less that of the path's end. It includes the surface's relaxation afterwards, and no barrier to it was searched for.", "eV": {"r²SCAN+rVV10": 0.35, "HSE06-D3(BJ)": 0.37, "rev-vdW-DF2": 0.26, "RPBE": -0.4, "ωB97M-V": 0.38}, "agreement": "The slab's 4 methods with dispersion agree on the sign, and span 0.12 eV, or 34% of r²SCAN+rVV10's value. RPBE, without dispersion, has the opposite sign to r²SCAN+rVV10.", "zero_point_term_to_add_eV": {"r²SCAN+rVV10": -0.04}}], "rate_constants": {"about": "log₁₀ of rates in s⁻¹ over one saddle at one site, by harmonic transition-state theory. Each takes its method's energies, and r²SCAN+rVV10's quantum vibrations of the atoms that the zero-point terms cover, with those under 50 cm⁻¹ raised to that. The spread is that of the methods with dispersion. It isn't the whole error, since tunnelling, other paths, anharmonic motion and the other atoms' entropy are left out. None is given where a barrier is too low for the theory, or from a molecule that the method binds by under 3kT. They haven't been checked against measurements, and aren't rates of growth or etching.", "tables": [{"of": "From the adsorbed complex over the saddle. The molecule can desorb instead, so this doesn't rank gases by how readily they react.", "rates": [{"celsius": 100, "log10_per_second": {"r²SCAN+rVV10": 8.4, "HSE06-D3(BJ)": 7.3, "rev-vdW-DF2": 8.8, "RPBE": null, "ωB97M-V": 6.2}, "spread_in_decades": 2.6}, {"celsius": 200, "log10_per_second": {"r²SCAN+rVV10": 9.2, "HSE06-D3(BJ)": 8.3, "rev-vdW-DF2": 9.5, "RPBE": null, "ωB97M-V": 7.5}, "spread_in_decades": 2.0}, {"celsius": 300, "log10_per_second": {"r²SCAN+rVV10": 9.7, "HSE06-D3(BJ)": 9.0, "rev-vdW-DF2": 10.0, "RPBE": null, "ωB97M-V": 8.3}, "spread_in_decades": 1.7}, {"celsius": 400, "log10_per_second": {"r²SCAN+rVV10": 10.1, "HSE06-D3(BJ)": 9.5, "rev-vdW-DF2": 10.3, "RPBE": null, "ωB97M-V": 8.9}, "spread_in_decades": 1.4}]}, {"of": "Backwards from the path's end over the saddle. The molecule can desorb instead, so this doesn't rank gases by how readily they react.", "rates": [{"celsius": 100, "log10_per_second": {"r²SCAN+rVV10": -8.4, "HSE06-D3(BJ)": -8.7, "rev-vdW-DF2": -7.2, "RPBE": null, "ωB97M-V": -10.1}, "spread_in_decades": 2.9}, {"celsius": 200, "log10_per_second": {"r²SCAN+rVV10": -4.0, "HSE06-D3(BJ)": -4.3, "rev-vdW-DF2": -3.1, "RPBE": null, "ωB97M-V": -5.4}, "spread_in_decades": 2.3}, {"celsius": 300, "log10_per_second": {"r²SCAN+rVV10": -1.2, "HSE06-D3(BJ)": -1.4, "rev-vdW-DF2": -0.4, "RPBE": null, "ωB97M-V": -2.4}, "spread_in_decades": 2.0}, {"celsius": 400, "log10_per_second": {"r²SCAN+rVV10": 0.8, "HSE06-D3(BJ)": 0.6, "rev-vdW-DF2": 1.4, "RPBE": null, "ωB97M-V": -0.2}, "spread_in_decades": 1.6}]}]}, "states": {"about": "All of these are r²SCAN+rVV10's, unless a key names another method. An atom's number is its place in the cell, and a bonded neighbour is any atom within about 1.3 times the sum of the covalent radii, which at a saddle can be a mere contact. Energies count from the surface before the step, with any arriving gas far away. An imaginary wavenumber is from DFT's curvature along a direction that the optimiser's model gave, so its size is a lower limit. Stiff vibrations are the harmonic ones above 1300 cm⁻¹, of the atoms around the reacting bonds alone. A slab's gap and edges are those of the whole thin slab at its k-points, surface states and underside included, so they aren't the material's own. Where a molecule has no bound empty level, its LUMO is a state of its box. The dipole is the whole cell's, and is positive where its positive end is on top.", "in_order": [{"state": "the surface before the step", "is": "a minimum", "lengths_Å": {"O85–H111": 0.97}, "stiff_vibrations_per_cm": [3600, 3907], "bonded_neighbours_Å": {"O85": "H111 0.97, Al83 1.88, Al73 1.95", "O109": "H110 0.96, Al73 1.79", "H111": "O85 0.97"}, "bader_charges_e": {"O85": -1.5, "O109": -1.41, "H111": 0.62}, "gap_eV": {"r²SCAN+rVV10": 4.59, "HSE06-D3(BJ)": 5.68}, "band_edges_from_the_vacuum_eV": {"r²SCAN+rVV10": {"highest_filled": -6.72, "lowest_empty": -2.14}, "HSE06-D3(BJ)": {"highest_filled": -7.6, "lowest_empty": -1.92}}, "dipole_e_Å": -0.24}, {"state": "the arriving gas", "is": "a molecule of ZnC₄H₁₀", "lengths_Å": {"Zn112–C114": 1.93}, "bonded_neighbours_Å": {"Zn112": "C121 1.93, C114 1.93", "C114": "H119 1.10, H118 1.10, C113 1.53, Zn112 1.93"}, "bader_charges_e": {"Zn112": 0.78, "C114": -0.31}, "homo_lumo_gap_eV": {"r²SCAN+rVV10": 5.15, "HSE06-D3(BJ)": 5.59}}, {"state": "the adsorbed complex", "is": "a minimum off the path, the lowest that was found with the gas whole, which may lie at another site", "energy_eV": -1.11, "lengths_Å": {"Zn112–C114": 1.97, "Zn112–O106": 2.32, "Zn112–O69": 2.66}, "bonded_neighbours_Å": {"O69": "Al80 1.73, Al68 1.74", "O106": "H107 0.96, Al75 1.75", "Zn112": "C121 1.96, C114 1.97", "C114": "H118 1.10, H119 1.10, C113 1.53, Zn112 1.97"}, "bader_charges_e": {"O69": -1.65, "O106": -1.41, "Zn112": 0.9, "C114": -0.29, "sum over the atoms from the gas": -0.03}, "gap_eV": {"r²SCAN+rVV10": 2.89, "HSE06-D3(BJ)": 3.63}, "dipole_e_Å": -0.34}, {"state": "the path's start", "is": "a minimum", "energy_eV": -0.98, "lengths_Å": {"H111–C114": 2.12, "Zn112–O85": 3.03, "O85–H111": 0.99, "Zn112–C114": 1.99, "Zn112–O109": 2.13}}, {"state": "the saddle", "is": "a saddle", "energy_eV": -0.72, "lengths_Å": {"H111–C114": 1.5, "Zn112–O85": 2.69, "O85–H111": 1.21, "Zn112–C114": 2.08, "Zn112–O109": 2.0}, "angles_deg": {"O85–H111–C114": 172, "Zn112–C114–H111": 64, "H111–O85–Zn112": 41, "C114–Zn112–O85": 68}, "imaginary_wavenumber_per_cm": 1017, "bonded_neighbours_Å": {"O85": "H111 1.21, Al83 1.81, Al73 1.87", "O109": "H110 0.96, Al73 1.86, Zn112 2.00", "H111": "O85 1.21", "Zn112": "C121 1.94, C114 2.08, O109 2.00", "C114": "H118 1.10, H119 1.10, C113 1.53, Zn112 2.08"}, "bader_charges_e": {"O85": -1.57, "O109": -1.37, "H111": 0.46, "Zn112": 0.97, "C114": -0.41}, "gap_eV": {"r²SCAN+rVV10": 3.89, "HSE06-D3(BJ)": 4.67}, "dipole_e_Å": -0.06, "other_bonds_since_the_reactants": "O74–Al83 parted"}, {"state": "the path's end", "is": "a minimum", "energy_eV": -2.38, "lengths_Å": {"H111–C114": 1.1, "Zn112–O85": 1.97, "O85–H111": 2.56, "Zn112–C114": 3.08, "Zn112–O109": 1.96}, "bonded_neighbours_Å": {"O85": "Al83 1.78, Al73 1.84, Zn112 1.97", "O109": "H110 0.96, Al73 1.88, Zn112 1.96", "H111": "C114 1.10", "Zn112": "C121 1.93, O109 1.96, O85 1.97", "C114": "H118 1.09, H119 1.09, H111 1.10, C113 1.52"}, "bader_charges_e": {"O85": -1.61, "O109": -1.36, "H111": -0.04, "Zn112": 1.04, "C114": 0.02}, "gap_eV": {"r²SCAN+rVV10": 4.32, "HSE06-D3(BJ)": 5.11}, "dipole_e_Å": -0.05, "other_bonds_since_the_reactants": "O74–Al83 parted"}, {"state": "the surface after the step", "is": "a minimum", "lengths_Å": {"Zn112–O85": 1.95, "Zn112–O109": 1.96}, "stiff_vibrations_per_cm": [1441, 3030, 3067, 3875], "bonded_neighbours_Å": {"O85": "Al83 1.78, Al73 1.84, Zn112 1.95", "O109": "H110 0.96, Al73 1.88, Zn112 1.96", "Zn112": "C121 1.93, O85 1.95, O109 1.96"}, "bader_charges_e": {"O85": -1.6, "O109": -1.36, "Zn112": 1.03}, "gap_eV": {"r²SCAN+rVV10": 4.42, "HSE06-D3(BJ)": 5.2}, "band_edges_from_the_vacuum_eV": {"r²SCAN+rVV10": {"highest_filled": -6.32, "lowest_empty": -1.9}, "HSE06-D3(BJ)": {"highest_filled": -6.89, "lowest_empty": -1.69}}, "dipole_e_Å": -0.03, "other_bonds_since_the_reactants": "O74–Al83 parted"}, {"state": "the leaving gas", "is": "a molecule of C₂H₆", "lengths_Å": {"H111–C114": 1.09}, "bonded_neighbours_Å": {"H111": "C114 1.09", "C114": "H118 1.09, H119 1.09, H111 1.09, C113 1.52"}, "bader_charges_e": {"H111": -0.02, "C114": 0.06}, "homo_lumo_gap_eV": {"r²SCAN+rVV10": 8.37, "HSE06-D3(BJ)": 8.77}}]}, "structures": {"about": "Positions in Å of the reacting groups and the atoms that hold them, with the vacuum along +z. The slab is periodic in its plane, so two bonded atoms may be printed a cell apart. The minima and saddles are r²SCAN+rVV10's.", "the path's start": "Al73 2.85 8.36 14.92; Al83 5.25 10.94 14.01; O85 3.71 10.10 14.82; O109 3.16 8.52 16.70; H110 3.24 7.67 17.15; H111 3.53 10.54 15.68; Zn112 4.22 10.01 17.80; C113 4.00 12.96 17.71; C114 3.20 11.68 17.44; H115 3.36 13.85 17.75; H116 4.53 12.91 18.67; H117 4.73 13.16 16.93; H118 2.63 11.81 16.50; H119 2.40 11.59 18.18; C120 5.88 7.61 18.30; C121 5.62 9.05 18.77; H122 6.09 7.58 17.23; H123 6.72 7.14 18.82; H124 5.01 6.97 18.47; H125 5.37 9.05 19.84; H126 6.55 9.63 18.71", "the saddle": "Al73 2.81 8.35 14.94; Al83 5.04 10.84 14.21; O85 3.62 10.04 14.98; O109 3.07 8.33 16.78; H110 3.20 7.46 17.14; H111 3.31 10.61 16.00; Zn112 4.05 9.85 17.63; C113 3.47 12.73 17.60; C114 2.79 11.43 17.15; H115 2.74 13.51 17.81; H116 4.05 12.57 18.51; H117 4.14 13.11 16.84; H118 2.05 11.66 16.37; H119 2.13 11.06 17.95; C120 6.07 7.98 18.50; C121 5.62 9.44 18.70; H122 6.26 7.77 17.45; H123 6.98 7.74 19.06; H124 5.30 7.28 18.84; H125 5.41 9.63 19.76; H126 6.43 10.13 18.44", "the path's end": "Al73 2.81 8.32 14.95; Al83 5.05 10.81 14.24; O85 3.82 9.85 15.10; O109 2.94 8.35 16.82; H110 2.89 7.53 17.31; H111 3.03 11.84 16.51; Zn112 4.35 9.69 16.99; C113 4.03 13.28 17.79; C114 2.87 12.35 17.46; H115 3.84 13.83 18.72; H116 4.96 12.73 17.94; H117 4.18 14.01 16.99; H118 1.92 12.88 17.37; H119 2.73 11.59 18.24; C120 6.08 8.69 19.03; C121 5.55 10.01 18.47; H122 6.64 8.13 18.28; H123 6.75 8.84 19.89; H124 5.27 8.04 19.38; H125 5.00 10.56 19.24; H126 6.39 10.66 18.19"}, "run_times": ["search for the step's paths with the learned potential PET-MAD and D3(BJ) (126 atoms): 3,801 s on 16 vCPUs (Intel Xeon).", "first guesses at the step's saddles with the learned potential PET-MAD and D3(BJ) (126 atoms): 791 s on 16 vCPUs (AMD EPYC).", "searches for saddles and their ends with a learned potential, and not DFT, 3 runs (126 atoms): 46 to 191 s each on one shared H100.", "turning groups about their bonds, with no energies: 3 s on 4 vCPUs (AMD EPYC).", "relaxations with a learned potential, and not DFT, 2 runs (118 to 126 atoms): 23 to 42 s each on one shared H100.", "checks of the proposed structures with the learned potential PET-MAD and D3(BJ), 2 runs (126 atoms): 80 to 330 s each on 8 vCPUs (Intel Xeon).", "r²SCAN+rVV10 relaxation in our DFT code, with the learned potential PET-MAD choosing the steps, 10 runs (111 to 126 atoms): 44 to 117 s each on 16 vCPUs (AMD EPYC, Intel Xeon).", "r²SCAN+rVV10 single point in our DFT code, with a search for lower electronic states, 13 runs (111 to 126 atoms): 45 to 160 s each on 16 vCPUs (AMD EPYC, AMD EPYC 9755, Intel Xeon).", "r²SCAN+rVV10 relaxation of a molecule in our DFT code, with the learned potential PET-MAD choosing the steps, 3 runs (8 to 15 atoms): 15 to 65 s each on 8 vCPUs (AMD EPYC, Intel Xeon).", "r²SCAN+rVV10 single point of a molecule in our DFT code, with a search for lower electronic states, 3 runs (8 to 15 atoms): 35 to 94 s each on 8 vCPUs (AMD EPYC, Intel Xeon).", "r²SCAN+rVV10 search for saddles and their ends in our DFT code, with the learned potential PET-MAD choosing the steps (126 atoms): 955 s on 16 vCPUs (AMD EPYC).", "search for the lowest product with the learned potential PET-MAD and D3(BJ) (126 atoms): 579 s on 16 vCPUs (Intel Xeon).", "rev-vdW-DF2 single point in our DFT code, with a search for lower electronic states, 2 runs (111 to 118 atoms): 44 to 45 s each on 16 vCPUs (AMD EPYC, Intel Xeon).", "RPBE single point in our DFT code, with a search for lower electronic states, 2 runs (111 to 118 atoms): 27 to 37 s each on 16 vCPUs (AMD EPYC, Intel Xeon).", "HSE06-D3(BJ) single point in our DFT code, with a search for lower electronic states (118 atoms): 14 s on one H100.", "ωB97M-V single point in our DFT code, with a search for lower electronic states (118 atoms): 25 s on one H100.", "rev-vdW-DF2 single point of a molecule in our DFT code, with a search for lower electronic states, 2 runs (8 to 15 atoms): 21 to 26 s each on 8 vCPUs (AMD EPYC, Intel Xeon).", "RPBE single point of a molecule in our DFT code, with a search for lower electronic states, 2 runs (8 to 15 atoms): 12 to 13 s each on 8 vCPUs (AMD EPYC, Intel Xeon).", "HSE06-D3(BJ) single point of a molecule in our DFT code, with a search for lower electronic states, 2 runs (8 to 15 atoms): 30 to 31 s each on 8 vCPUs (AMD EPYC, Intel Xeon).", "ωB97M-V single point of a molecule in our DFT code, with a search for lower electronic states, 2 runs (8 to 15 atoms): 71 to 85 s each on 8 vCPUs (AMD EPYC, Intel Xeon).", "HSE06-D3(BJ) single point in our DFT code, with a search for lower electronic states (111 atoms): 17 s on one H200.", "ωB97M-V single point in our DFT code, with a search for lower electronic states (111 atoms): 23 s on one H200.", "rev-vdW-DF2 single points on 4 structures in our DFT code, with a search for lower electronic states (126 atoms): 194 s on 16 vCPUs (AMD EPYC).", "RPBE single points on 4 structures in our DFT code, with a search for lower electronic states (126 atoms): 201 s on 16 vCPUs (Intel Xeon).", "HSE06-D3(BJ) single points on 4 structures in our DFT code, with a search for lower electronic states (126 atoms): 64 s on one H100.", "ωB97M-V single points on 4 structures in our DFT code, with a search for lower electronic states (126 atoms): 92 s on one H100.", "r²SCAN+rVV10 force constants by finite differences in our DFT code, 5 runs (111 to 126 atoms): 377 to 1,351 s each on 16 vCPUs (AMD EPYC, Intel Xeon).", "r²SCAN+rVV10 force constants by finite differences in our DFT code, 2 runs (8 to 15 atoms): 253 to 366 s each on 8 vCPUs (AMD EPYC, Intel Xeon)."]}